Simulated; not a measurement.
{"formula": "CuMnO3F", "space_group": "Imma", "property": "magnetic ground state among collinear orders", "method": {"name": "r²SCAN", "program": "dft", "known_error": "On oxides and halides that come out as metals without a U in our tests, it told rightly whether a magnet has a net moment or is an antiferromagnet in 25 of 44, and gave moments to 32 of 38 that have no magnetic order. Its competing phases and elements may have used any of our builds. Put on one zero, their energies agreed within 0.13 meV per atom in nine of ten, but about one magnetic run in fifty ended in another state."}, "notes": ["The moments are spins alone, and a site's is that within a sphere whose radius is about 0.4 of its atom's shortest bond.", "A label such as O1 counts that element's sites, in the structure's order.", "r²SCAN binds monovalent Cu in oxides too weakly against divalent Cu and the metal, by about 0.1 eV for each Cu atom in our test against measurement. So it makes Cu₂O unstable against CuO and Cu, though the real one is stable.", "Plain r²SCAN's moments in the antiferromagnetic metals that we tested were about right where the measured ones are large, but 1 to 2 μB too high where those are about 2 μB or less. Plain r²SCAN also gives moments, small or large, to many metals that have no magnetic order.", "Without a U, r²SCAN can turn an insulating oxide or halide with moments into a metal."], "caution": "Some of these results are doubtful; see the notes after them.", "values": {"magnetic_order": "antiferromagnetic", "kind_of_order_is_decided_in_this_method": true, "net_moment_μB_per_formula_unit": 0.0, "site_moments_μB": {"Mn": [2.38, -2.38], "O1": [0.04, -0.04]}, "list_of_orders": [{"order": "spins opposed in all of the Mn–Mn pairs at 2.95 Å and none at 4.18 Å", "energy_meV_per_magnetic_atom": -11.2}, {"order": "the ground state's order (spins opposed in all of the Mn–Mn pairs at 2.95 Å and half at 4.18 Å)", "energy_meV_per_magnetic_atom": -10.1}, {"order": "spins opposed in half of the Mn–Mn pairs at 2.95 Å and none at 4.18 Å", "energy_meV_per_magnetic_atom": -4.0}, {"order": "spins opposed in none of the Mn–Mn pairs at 2.95 Å and all at 4.18 Å", "energy_meV_per_magnetic_atom": -3.8}, {"order": "parallel spins", "energy_meV_per_magnetic_atom": 0}]}, "structure": {"cell": {"a": 5.851, "b": 6.043, "c": 6.445}, "sites": [["Cu", "4c", 0.25, 0.25, 0.25], ["Mn", "4e", 0, 0.25, 0.7233], ["O", "4e", 0, 0.25, 0.4291], ["O", "8g", 0.25, 0.5555, 0.25], ["F", "4e", 0, 0.25, 0.01]], "relaxed_in": "r²SCAN", "starting_structure": "a calculated one, made by putting other elements into a structure from the Materials Project or the Crystallography Open Database and relaxing it with the learned potential PET-OMat"}, "ground_state": {"method": "r²SCAN", "program": "dft", "energy_above_hull_meV_per_atom": 105}, "notes_on_the_results": {"notes": ["By their coarse meshes of k-points, the list's energies can be several meV off.", "Spins are opposed in all of the Mn–Mn pairs at 2.95 Å and in half at 4.17 Å.", "This is the lowest state found from 18 collinear starts. The list's distances and energies, per Mn, are from rougher runs with fewer k-points, on the structure relaxed from parallel spins. With the two compared states relaxed and with the full k-points, this state lies 12.0 meV per Mn below parallel spins. The order that is lowest in the list has no final run to set against this one, so the pattern of the opposed spins is in doubt. The list leaves out further states, from −3.1 up."]}}